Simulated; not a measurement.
{"formula": "KTbS2", "space_group": "R-3m", "property": "point defect", "of": {"defect": "Ba on K's site"}, "method": {"name": "HSE06 supercell at one k-point, with the atoms held where r²SCAN+rVV10 left them after a search in PBEsol, and corrected for its size", "program": "VASP 6.6.1, with our DFT code for the band gap and the permittivities, and pydefect 0.10.1 for the correction"}, "notes": ["Charges from +1 to −1 were calculated, in a supercell of 48 atoms whose images lie 11.1 Å apart. There, at one mean-value k-point, away from Γ, VASP relaxed nine defect structures with PBEsol, and then, with r²SCAN+rVV10, the best at each charge that the defect held. A relaxation stops, often at its first step in the second functional, once it is predicted to gain under 4 meV more in the first or 8 meV in the second, and that gain is counted. One that runs out of steps may have up to 50 meV left. The size correction (after Kumagai and Oba) uses a static permittivity of 7.0 to 13.4 by axis.", "Only the nearest neighbours are listed, so longer bonds may be left out.", "The remaining notes are on the crystal's structure and ground state.", "Tb is calculated as trivalent, with its 4f electrons held in the core, so their moment and levels are left out. Its PAW file is pslibrary's, regenerated with an added f projector that was set by agreement with VASP.", "The gap in r²SCAN+rVV10 is usually too narrow, but the 4f levels that are left out, above all Pr's and Tb's, can really lie inside a wide gap, and make the real one narrower still."], "caution": "Some of these results are doubtful; see the notes after them.", "structure": {"cell": {"a": 4.037, "c": 21.801}, "sites": [["K", "3a", 0, 0, 0], ["Tb", "3b", 0, 0, 0.5], ["S", "6c", 0, 0, 0.2351]], "relaxed_in": "r²SCAN+rVV10", "starting_structure": "a measured one from the Crystallography Open Database"}, "values": {"host_band_gap_eV": 3.2, "stable_charges": [1, 0], "transition_levels": [{"charges": "+1/0", "above_valence_band_eV": 3.13, "below_conduction_band_eV": 0.06, "kind": "shallow donor"}]}, "ground_state": {"method": "r²SCAN+rVV10", "program": "our DFT code", "energy_above_hull_meV_per_atom": 0, "magnetic_order_without_4f_moments": "none"}, "notes_on_the_results": {"notes": ["VASP then ran HSE06 on two of the defect's structures and on the perfect cell, with the atoms held. Those are the states that were stable in r²SCAN or might become so, and the hybrid hasn't tested any other charge. The valence-band top is the perfect cell's highest level, moved by r²SCAN's step from its k-point to the true top, and the gap of 3.2 eV is HSE06's by our DFT code. The 4f electrons of Tb are held in the core, so any band edge, level or trapping that they would bring is left out.", "As the Fermi level rises through the gap, the defect's charge goes from +1 to 0. (+1/0) is shallow: no deeper state of its electron was found, and a hydrogen-like model with a calculated band mass of 0.53 free-electron masses binds it by roughly 0.062 eV. No negative state was found to be stable in the gap.", "Counting from the valence-band top, the study from r²SCAN+rVV10's energies, in the same gap, has (+1/0) shallow, about 0.062 eV from the conduction-band bottom by a hydrogen-like model.", "At a charge of +1, it has 6 S at 3.15 Å, where K had 6 S at 3.17 Å.", "In HSE06 some of the charge is in a band at a charge of 0, so that state is left out.", "At a charge of −1 the extra electrons spread widely from each of the search's usual starting structures that settled in PBEsol, whose conduction band lies too low. So three distorted starting structures were relaxed again at a k-point where that band lies 0.37 eV higher. None gave a settled structure with those electrons localised in the gap. A DX centre isn't ruled out.", "These further numbers aren't settled. A state at a charge of 0 isn't counted, since some of the charge is in a band. If it is counted, then by HSE06's own states, at +1 and 0, (+1/0) lies 0.22 eV below the conduction-band bottom. The energy of so spread an electron depends on the cell. At its one k-point, the perfect crystal's lowest empty level lies 0.17 eV above the conduction-band bottom, and the electron gains up to 0.11 eV by exchange with itself.", "A shallow level's depth isn't the hybrid's own, since the model takes its mass and permittivity from the study in r²SCAN. HSE06 often makes so wide a gap too narrow, by a few tenths of an eV or, in the widest, by over 2 eV, so levels may lie further from one edge or both than is given, and one just inside the true gap may be missed."], "on_the_method": {"known_error": "Twenty donors' levels were 0.13 eV from measured ones on average, but the eight deeper than 0.1 eV were 0.3 off and the worst 1.2."}}, "run_times": {"this_property": ["Our DFT code, r²SCAN single point, 2 runs (4 atoms): 6 s (108 k-points) and 8 s (400 k-points) on 4 vCPUs (AMD EPYC).", "Our DFT code, r²SCAN single point with band energies, 3 runs (4 atoms): from 5 s (108 k-points, bands at 8 k-points) to 7 s (196 k-points, bands at 4 k-points) on 4 vCPUs (AMD EPYC), summing to 19 s.", "Our DFT code, HSE06 single point (4 atoms, 108 k-points): 12 s on 16 vCPUs (AMD EPYC).", "Our DFT code, r²SCAN DFPT Γ-point phonons, permittivity and Born charges with their ground state (4 atoms, 108 k-points, 256-point k-mesh for the field's response in a reduced basis, 400-point k-mesh for the sum of the electric susceptibility): 2.7 min on 4 vCPUs (AMD EPYC).", "pydefect, finite-size charge corrections, 9 runs: 2 to 3 s each on 4 vCPUs, summing to 23 s.", "Its runs, timed or not, include those on the perfect crystal, and the semilocal search for the defect's structures."]}}